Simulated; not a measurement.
{"material": "amorphous SiO₂/largely crystalline HfO₂ with an oxide layer of 75% Ce and 25% Eu", "family": "dipole layers between amorphous silica and largely crystalline hafnia", "design": {"dopant": "Eu", "codopant": "Ce", "share": 75}, "added_cations_1e14_per_cm2": {"Ce": 5.44, "Eu": 1.81}, "method": "Learned potentials made this structure. NEP89 quenched the two films, and PET-MAD relaxed them, and then, with every mass set to 25 u, melted the middle of the stack at 5000 K, held it at 3200 K for 4.5 ps, cooled it to 1400 K in 9 ps and then to 100 K, and relaxed it. r²SCAN in VASP at 420 eV (PAW, Γ point, dipole correction) then relaxed it for up to 12 steps, towards 0.12 eV/Å. Atoms tagged 0 stayed where the potentials put them, and those tagged 2 moved as one body. A threshold shift is the vacuum step of a blank, which is the same stack with a layer of HfO₂, less this stack's. The learned potential is poor for open 4f shells, so it melted Y in place of Eu, and only the DFT relaxation tells the two apart. There Eu is trivalent, with its 4f electrons held in the core, so their levels are left out of the gap. Our DFT code has no PAW file of Eu, Gd or Yb with 4f in the core, so VASP calculated these cells. The undoped ones are our DFT code's.", "check_against_measurements": "This method missed its check: for six elements, differences between mean shifts were 0.32 V off, where 0.25 was allowed and predicting no change gives 0.44. That supports a large change's direction, and not its size. The other quantities are unchecked. No measured shift was compared for Ce. No measured shift was compared for Eu.", "limits": "There is no silicon channel, gate metal or fixed charge, and the layer was put at the interface by hand. The potentials have no explicit long-range electrostatics. PET-MAD's energies favour large dipoles more than r²SCAN's do, so it probably exaggerates differences between layers. The slab's free faces can set its gap. The melt's height is fixed by an assumed volume for each oxide, which the added thickness mostly repeats.", "note": "This is one small glass. Its step scatters from glass to glass by 0.6 to 1.2 V, depending on the layer, so only the mean of many is a prediction. A state's shares are of its weight inside VASP's PAW spheres, and another division would give other shares.", "zero_of_the_shifts": "The blank only adds HfO₂ to HfO₂, which should shift nothing, yet its vacuum step lies 0.26 ± 0.05 V from that of the stack with no layer, for an unknown cause. So the zero of these shifts is unsure by about that much, and those from the blank were mostly more negative than the measured ones.", "threshold_shift_of_all_cells_V": {"mean": -0.483, "standard_error": 0.062, "cells": 123, "mean_from_the_stack_with_no_layer": -0.203}, "r2SCAN": {"vacuum_step_hafnia_less_silica_eV": -0.632, "slab_gap_eV": 0.922, "highest_filled_state_shares": {"Si": 0.0, "O": 0.94, "Hf": 0.06, "Ce": 0.0, "Eu": 0.0}, "lowest_empty_state_shares": {"Si": 0.0, "O": 0.01, "Hf": 0.0, "Ce": 0.99, "Eu": 0.0}, "threshold_shift_V": -0.761, "largest_force_left_eV_per_angstrom": 0.3, "dopants": {"Ce": {"effective_coordination_number": 4.66, "oxygen_bond_angstrom": 2.222, "share_of_its_oxygens_on_Si": 0.16, "share_of_its_oxygens_on_Hf": 0.84}, "Eu": {"effective_coordination_number": 4.64, "oxygen_bond_angstrom": 2.243, "share_of_its_oxygens_on_Si": 0.45, "share_of_its_oxygens_on_Hf": 0.55}}, "Si_O_Si_bridges": 42, "oxygens_on_one_Si": 12, "O_O_bonds": 0}, "structure_from_the_learned_potentials": {"cell_angstrom": [10.5, 10.5, 29.0], "elements": "Si O O O O O O O O O Si Si O Si O O O O O Si O O Si Si Si O O Si O O O O O Si Si Si Si O O O Si O Si O O Si O Si O O O O O O O Si Si O O Si O Si Si O O Si O O O O O Si Hf Hf O Hf Hf O O O Hf O Hf O O O O O O O O O O O Hf Hf O O O O O O O O O O O Hf O O O Hf O Hf Hf O Hf O O Hf O Hf Hf O O Hf O O Hf O O Hf Hf O Hf O O O Hf O Hf O O Hf Ce Ce Ce O O O Ce O O Ce O Ce O O O Eu Eu O O O O O O", "tags": "01001000000011111010000110011010001111010101011010101011001001100001111011121212221222222221112211222112122112121211121212221112211121211112122111111111111111111111111", "positions_angstrom": [[1.001, 0.464, 6.037], [0.586, 9.309, 9.934], [0.733, 9.462, 5.41], [10.414, 1.648, 5.695], [6.173, 1.222, 15.018], [9.079, 9.995, 8.374], [3.467, 5.588, 7.249], [7.79, 6.24, 5.049], [2.524, 7.428, 5.424], [0.857, 7.606, 7.362], [3.625, 1.691, 6.5], [9.263, 5.832, 5.632], [9.41, 2.36, 12.032], [3.879, 9.754, 12.518], [8.045, 0.344, 11.49], [6.333, 2.59, 12.414], [8.499, 6.663, 11.428], [1.061, 4.887, 7.598], [2.089, 0.645, 14.607], [0.24, 6.236, 7.992], [2.949, 3.075, 6.987], [9.174, 3.035, 7.728], [0.988, 7.881, 5.759], [9.276, 5.628, 10.53], [2.754, 4.048, 11.086], [4.939, 6.402, 5.101], [7.831, 2.153, 5.671], [0.107, 3.427, 12.277], [2.622, 7.787, 10.044], [4.55, 7.909, 7.181], [5.004, 1.7, 10.025], [6.599, 3.22, 7.728], [0.977, 0.293, 7.643], [2.572, 4.368, 7.861], [8.884, 1.496, 10.772], [0.024, 10.44, 8.926], [2.01, 2.539, 17.35], [7.311, 8.927, 10.123], [10.41, 6.859, 5.039], [5.655, 5.946, 12.888], [3.802, 6.824, 6.216], [7.819, 2.28, 9.858], [9.294, 2.764, 6.105], [8.251, 4.752, 9.55], [5.089, 1.95, 5.833], [4.167, 8.189, 10.064], [2.853, 4.131, 9.444], [7.906, 3.385, 8.706], [2.479, 9.908, 11.713], [3.947, 0.714, 7.734], [4.729, 0.608, 12.369], [9.305, 6.053, 7.256], [10.22, 1.204, 9.892], [6.349, 5.993, 7.211], [1.093, 7.854, 12.291], [5.034, 2.025, 11.605], [7.565, 9.588, 8.705], [6.233, 4.165, 5.274], [10.433, 6.296, 9.568], [6.339, 5.727, 5.604], [6.504, 0.295, 8.479], [4.991, 0.514, 8.934], [1.6, 8.682, 11.007], [2.498, 0.951, 5.589], [7.126, 8.416, 7.686], [6.422, 2.822, 6.142], [9.533, 4.225, 5.379], [10.071, 4.795, 11.667], [5.319, 7.173, 9.484], [4.004, 3.247, 11.771], [4.4, 9.666, 9.559], [5.906, 7.376, 7.916], [2.497, 9.938, 16.161], [8.788, 10.084, 16.774], [0.654, 2.661, 16.383], [8.852, 6.991, 23.532], [5.257, 3.556, 19.695], [1.849, 8.245, 21.948], [1.686, 3.351, 18.696], [1.852, 0.27, 22.143], [3.601, 9.657, 22.432], [5.351, 8.245, 21.95], [0.278, 1.305, 14.775], [0.104, 5.841, 23.956], [3.601, 3.034, 23.903], [8.852, 5.518, 22.146], [0.101, 8.281, 23.905], [5.35, 2.994, 21.946], [7.097, 3.033, 23.902], [7.101, 8.283, 23.907], [3.603, 0.594, 23.956], [2.272, 5.857, 17.509], [3.576, 4.364, 20.354], [7.35, 0.48, 17.821], [3.602, 4.406, 22.432], [0.101, 9.656, 22.434], [5.333, 1.972, 18.577], [4.528, 9.879, 16.571], [0.102, 3.032, 23.901], [7.1, 0.594, 23.961], [1.852, 2.996, 21.947], [1.94, 8.779, 17.839], [5.135, 5.019, 18.278], [3.602, 5.843, 23.959], [2.818, 5.252, 14.768], [8.85, 8.245, 21.95], [5.353, 0.269, 22.142], [8.895, 8.408, 19.822], [0.12, 9.444, 20.32], [5.35, 5.52, 22.143], [3.293, 3.283, 16.699], [7.101, 9.656, 22.436], [0.195, 10.081, 16.026], [1.853, 6.99, 23.53], [6.278, 4.258, 13.64], [0.7, 7.006, 19.357], [3.981, 5.112, 16.485], [8.85, 0.269, 22.147], [8.003, 6.642, 19.536], [5.352, 1.741, 23.53], [7.022, 4.293, 20.254], [8.851, 1.741, 23.532], [5.351, 6.991, 23.532], [7.1, 5.844, 23.956], [3.71, 9.62, 20.206], [0.721, 7.217, 17.171], [7.193, 9.397, 20.219], [0.102, 0.593, 23.957], [1.852, 1.742, 23.53], [8.171, 3.732, 17.602], [5.447, 4.071, 15.387], [1.95, 8.574, 19.817], [7.1, 4.406, 22.431], [10.497, 4.598, 20.298], [0.102, 4.406, 22.431], [3.263, 6.903, 19.895], [5.608, 8.157, 18.257], [9.767, 10.418, 13.601], [8.822, 4.852, 19.24], [1.854, 5.52, 22.14], [1.827, 5.176, 19.481], [3.597, 8.284, 23.902], [8.85, 2.995, 21.948], [5.602, 8.739, 15.315], [3.345, 6.649, 13.527], [5.4, 10.258, 18.806], [9.741, 4.474, 15.778], [2.331, 0.961, 17.497], [8.745, 1.407, 15.607], [0.277, 3.277, 13.881], [5.377, 6.915, 19.818], [1.478, 3.115, 11.481], [7.616, 9.056, 15.659], [7.598, 0.514, 13.556], [4.824, 6.942, 15.516], [6.786, 2.413, 16.579], [2.783, 5.488, 11.78], [4.502, 8.372, 11.694], [1.782, 8.055, 15.383], [0.047, 8.385, 14.116], [6.75, 7.705, 11.732], [10.064, 5.466, 17.703], [10.127, 6.614, 15.418], [3.89, 9.14, 14.015], [9.467, 8.523, 17.878], [8.009, 4.185, 14.554], [6.508, 9.066, 13.438]]}, "structure_after_r2SCAN": {"cell_angstrom": [10.5, 10.5, 29.0], "elements": "Si O O O O O O O O O Si Si O Si O O O O O Si O O Si Si Si O O Si O O O O O Si Si Si Si O O O Si O Si O O Si O Si O O O O O O O Si Si O O Si O Si Si O O Si O O O O O Si Hf Hf O Hf Hf O O O Hf O Hf O O O O O O O O O O O Hf Hf O O O O O O O O O O O Hf O O O Hf O Hf Hf O Hf O O Hf O Hf Hf O O Hf O O Hf O O Hf Hf O Hf O O O Hf O Hf O O Hf Ce Ce Ce O O O Ce O O Ce O Ce O O O Eu Eu O O O O O O", "tags": "01001000000011111010000110011010001111010101011010101011001001100001111011121212221222222221112211222112122112121211121212221112211121211112122111111111111111111111111", "positions_angstrom": [[1.001, 0.464, 6.037], [0.598, 9.312, 9.932], [0.733, 9.462, 5.41], [10.414, 1.648, 5.695], [6.296, 0.905, 15.003], [9.079, 9.995, 8.374], [3.467, 5.588, 7.249], [7.79, 6.24, 5.049], [2.524, 7.428, 5.424], [0.857, 7.606, 7.362], [3.625, 1.691, 6.5], [9.263, 5.832, 5.632], [9.465, 2.24, 12.044], [3.871, 9.686, 12.58], [8.084, 0.274, 11.393], [6.407, 2.444, 12.422], [8.66, 6.571, 11.569], [1.061, 4.887, 7.598], [2.29, 0.473, 14.461], [0.24, 6.236, 7.992], [2.949, 3.075, 6.987], [9.174, 3.035, 7.728], [0.988, 7.881, 5.759], [9.343, 5.574, 10.539], [2.812, 3.966, 11.065], [4.939, 6.402, 5.101], [7.831, 2.153, 5.671], [0.2, 3.283, 12.216], [2.629, 7.763, 10.003], [4.55, 7.909, 7.181], [5.017, 1.655, 10.05], [6.599, 3.22, 7.728], [0.977, 0.293, 7.643], [2.572, 4.368, 7.861], [8.91, 1.469, 10.734], [0.032, 10.431, 8.916], [2.276, 2.307, 17.195], [7.34, 8.862, 10.094], [10.41, 6.859, 5.039], [5.679, 5.795, 12.819], [3.802, 6.824, 6.216], [7.836, 2.299, 9.876], [9.294, 2.764, 6.105], [8.247, 4.767, 9.562], [5.089, 1.95, 5.833], [4.169, 8.171, 10.069], [2.893, 4.094, 9.429], [7.906, 3.385, 8.706], [2.459, 9.798, 11.783], [3.947, 0.714, 7.734], [4.707, 0.54, 12.385], [9.305, 6.053, 7.256], [10.243, 1.225, 9.842], [6.349, 5.993, 7.211], [1.069, 7.71, 12.192], [5.057, 1.949, 11.634], [7.565, 9.588, 8.705], [6.233, 4.165, 5.274], [10.44, 6.308, 9.568], [6.339, 5.727, 5.604], [6.504, 0.295, 8.479], [4.987, 0.495, 8.936], [1.593, 8.619, 10.981], [2.498, 0.951, 5.589], [7.126, 8.416, 7.686], [6.422, 2.822, 6.142], [9.533, 4.225, 5.379], [10.179, 4.619, 11.532], [5.319, 7.15, 9.482], [4.092, 3.229, 11.779], [4.411, 9.644, 9.564], [5.906, 7.376, 7.916], [2.696, 9.712, 16.007], [9.022, 9.91, 16.666], [0.899, 2.45, 16.253], [9.129, 6.743, 23.343], [5.504, 3.277, 19.594], [2.125, 7.997, 21.758], [1.984, 3.115, 18.556], [2.128, 0.022, 21.953], [3.878, 9.409, 22.242], [5.628, 7.997, 21.76], [0.491, 1.122, 14.658], [0.381, 5.593, 23.766], [3.878, 2.786, 23.714], [9.128, 5.27, 21.957], [0.378, 8.033, 23.715], [5.626, 2.746, 21.757], [7.374, 2.785, 23.713], [7.377, 8.035, 23.718], [3.879, 0.346, 23.767], [2.516, 5.615, 17.379], [3.862, 4.169, 20.184], [7.549, 0.239, 17.703], [3.878, 4.158, 22.242], [0.378, 9.408, 22.245], [5.576, 1.718, 18.468], [4.723, 9.631, 16.544], [0.379, 2.785, 23.711], [7.377, 0.346, 23.772], [2.128, 2.748, 21.757], [2.157, 8.529, 17.663], [5.395, 4.73, 18.137], [3.879, 5.595, 23.769], [3.038, 5.037, 14.693], [9.127, 7.997, 21.76], [5.63, 0.022, 21.953], [9.19, 8.142, 19.656], [0.394, 9.193, 20.14], [5.627, 5.272, 21.954], [3.568, 3.047, 16.54], [7.378, 9.408, 22.247], [0.413, 9.955, 15.915], [2.13, 6.742, 23.34], [6.426, 4.15, 13.543], [0.952, 6.771, 19.207], [4.208, 4.894, 16.363], [9.127, 0.021, 21.958], [8.296, 6.381, 19.355], [5.629, 1.493, 23.341], [7.249, 4.089, 20.089], [9.128, 1.493, 23.342], [5.627, 6.743, 23.343], [7.376, 5.596, 23.767], [3.953, 9.387, 20.03], [0.96, 6.939, 17.042], [7.49, 9.145, 20.036], [0.379, 0.346, 23.768], [2.129, 1.495, 23.34], [8.382, 3.497, 17.472], [5.724, 3.882, 15.32], [2.206, 8.329, 19.642], [7.376, 4.159, 22.242], [10.768, 4.36, 20.135], [0.379, 4.158, 22.241], [3.54, 6.677, 19.698], [5.961, 7.892, 18.1], [9.906, 10.29, 13.499], [9.074, 4.58, 19.115], [2.131, 5.273, 21.95], [2.08, 4.92, 19.343], [3.874, 8.036, 23.712], [9.127, 2.747, 21.758], [5.824, 8.554, 15.274], [3.427, 6.52, 13.492], [5.657, 9.975, 18.725], [9.875, 4.205, 15.696], [2.574, 0.726, 17.33], [8.91, 1.27, 15.513], [0.426, 3.124, 13.812], [5.652, 6.574, 19.63], [1.579, 2.963, 11.437], [7.898, 8.86, 15.516], [7.758, 0.357, 13.485], [5.013, 6.769, 15.436], [6.893, 2.158, 16.524], [2.762, 5.411, 11.758], [4.49, 8.323, 11.706], [1.902, 7.829, 15.217], [0.013, 8.157, 14.039], [6.775, 7.546, 11.664], [10.315, 5.196, 17.608], [10.338, 6.293, 15.341], [4.022, 9.016, 14.063], [9.707, 8.311, 17.7], [8.214, 4.16, 14.285], [6.619, 8.926, 13.393]]}, "run_times": ["melt and quench of 2 cells with the learned potential PET-MAD, 64 runs (167 atoms): 2,068 to 5,262 s each on 4 vCPUs (AMD EPYC, Intel Xeon).", "r²SCAN relaxation in VASP, 128 runs (167 atoms): 1,281 to 13,931 s each on 16 vCPUs (AMD EPYC, Intel Xeon).", "HSE06 single point in VASP, 4 runs (167 atoms): 1,666 to 3,541 s each on 16 vCPUs (AMD EPYC, Intel Xeon)."]}